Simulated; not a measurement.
{"formula": "Ag2Ga2SeS3", "space_group": "C2", "property": "point defect", "of": {"defect": "Se on S's site", "site": ["S", "4c", 0.249, 0.2322, 0.2919]}, "method": {"name": "DD-RSH-CAM supercell at one k-point, with the atoms held where r²SCAN left them after a search in PBEsol, and corrected for its size", "program": "VASP 6.6.1, with our DFT code for the band gap and the permittivities, and pydefect 0.10.1 for the correction", "known_error": "This sort of defect wasn't checked systematically, but donors' levels deeper than 0.1 eV were 0.4 eV from measured ones on average, and anion vacancies' 0.2 eV."}, "notes": ["An electron that might trap itself beside it wasn't sought. Only the nearest neighbours are listed, so longer bonds may be left out.", "The remaining notes are on the crystal's structure and ground state.", "r²SCAN puts Cu's and Ag's filled d levels too high, so such a compound's gap is typically 0.6 to 1.1 eV too narrow, and can close."], "structure": {"cell": {"a": 11.988, "b": 5.763, "c": 5.877, "beta": 118.54}, "sites": [["Ag", "4c", 0.135, 0, 0.871], ["Ga", "4c", 0.126, 0.4825, 0.3803], ["Se", "2a", 0, 0.7101, 0], ["S", "2b", 0, 0.2732, 0.5], ["S", "4c", 0.249, 0.2322, 0.2919]], "relaxed_in": "r²SCAN", "starting_structure": "a calculated one from the Materials Project"}, "values": {"host_band_gap_eV": 2.54, "stable_charges": [0], "transition_levels": []}, "ground_state": {"method": "r²SCAN", "program": "our DFT code", "energy_above_hull_meV_per_atom": 3, "magnetic_order": "none"}, "notes_on_the_results": {"notes": ["Charges from +2 to −2 were calculated, in a supercell of 48 atoms whose images lie 10.6 Å apart. There, at one mean-value k-point, away from Γ, VASP relaxed 14 defect structures with PBEsol, and then, with r²SCAN, the best at each charge that the defect held. A relaxation stops, often at its first step in the second functional, once it is predicted to gain under 4 meV more in the first or 8 meV in the second, and that gain is counted. One that runs out of steps may have up to 50 meV left. The size correction (after Kumagai and Oba) uses a static permittivity of 9.4 to 9.6 by axis. Of two sites it is on the one that is lowest at a charge of 0, by 0.01 eV in PBEsol. Its other charges were started only there, and on another site its levels may differ.", "VASP then ran DD-RSH-CAM on one of the defect's structures and on the perfect cell, with the atoms held. Those are the states that were stable in r²SCAN or might become so, and the hybrid hasn't tested any other charge. The valence-band top is the perfect cell's highest level, moved by r²SCAN's step from its k-point to the true top, and the gap of 2.5 eV is DD-RSH-CAM's by our DFT code. DD-RSH-CAM's share of exact exchange falls from 100% at short range to 15% at long range, which is the inverse of the crystal's electronic permittivity, and is half way between at 0.4 Å.", "The defect is neutral at every Fermi level, with no level found in the gap. No positive state was found to be stable in the gap. No negative state was found to be stable in the gap.", "Counting from the valence-band top, the study from r²SCAN's energies, in HSE06's gap of 2.0 eV, has no level in the gap.", "At a charge of 0, it has 2 Ga at 2.39 Å and 2 Ag at 2.65 Å, where S had 2 Ga at 2.29 Å and 2 Ag at 2.55 Å."]}, "run_times": {"this_property": ["Our DFT code, r²SCAN DFPT permittivity and Born charges with their ground state (8 atoms, 128 k-points, 726-point k-mesh for the density and further k-points of its own for the field's response): 1.9 min on 16 vCPUs (AMD EPYC).", "Our DFT code, RPA@r²SCAN dielectric matrix at one q-point with its ground state (8 atoms, 4 k-points, 744 empty bands, 150 eV screening cutoff): 15 s on 16 vCPUs (AMD EPYC).", "Our DFT code, DD-RSH-CAM single point (8 atoms, 100 k-points): 98 s on 16 vCPUs (AMD EPYC).", "Our DFT code, DD-RSH-CAM's screened stand-in single point with band energies (8 atoms, 100 k-points, bands at 3 k-points): 1.9 min on 16 vCPUs (AMD EPYC).", "Our DFT code, r²SCAN single point (8 atoms, 60 k-points): 12 s on 4 vCPUs (AMD EPYC).", "Our DFT code, HSE06 single point with band energies (8 atoms, 100 k-points, bands at 3 k-points): 99 s on 16 vCPUs (AMD EPYC).", "Our DFT code, r²SCAN single point with band energies (8 atoms, 5×5×5 k-mesh, bands at 4 k-points): 16 s on 4 vCPUs (AMD EPYC).", "Our DFT code, r²SCAN DFPT Γ-point phonons, permittivity and Born charges with their ground state (8 atoms, 128 k-points, 726-point k-mesh for the density and further k-points of its own for the field's response): 2.3 min on 16 vCPUs (AMD EPYC).", "pydefect, finite-size charge corrections, 12 runs: 3 to 4 s each on 4 vCPUs (AMD EPYC), summing to 37 s.", "Its runs, timed or not, include those on the perfect crystal, and the semilocal search for the defect's structures."]}}